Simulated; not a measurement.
{"formula": "CaHI", "space_group": "P4/nmm", "property": "orbital make-up of the electronic states", "method": {"name": "r²SCAN+rVV10, with Löwdin's projections of the states", "program": "our DFT code", "known_error": "In our tests on 61 crystals, our DFT code and VASP agreed within 0.05 eV on a centre and 1 point on a share nine times in ten, but another choice of orbitals often changes a share by 10 to 60% of itself, and typically moves a centre by 0.1 eV, or by 0.3 for an early metal's d and 0.7 for a metal's p."}, "notes": ["Our DFT code projects the states on free atoms' orbitals, made orthogonal by Löwdin's method, and our own script averages over energy, so counts and shares are approximate.", "A shell's centre is the mean energy of the middle 80% of its filled states, over all its element's atoms, and its marks are the means around their 10% and 90% points. Its count includes its share of the bonds, so a formally empty shell has one too.", "Energies are from the valence-band top, and states are counted down to −12 eV, or −17 for I 5p. A shell may have gaps between its marks, so its centre is a mean and needn't be a level. Weight in a distant band can pull a mark far out, and the centre too.", "The shares of the highest filled and the lowest empty state are means over any states that are degenerate with them. Those within 0.3 eV can differ, since a flatter band nearby can outweigh that state.", "The empty d shell of Ca is projected on for the shares, and not for the counts.", "The d shell of Ca is wide enough to take in part of the neighbours' states, so its weight in the filled states can be too high.", "These states are calculated without spin–orbit coupling, which would split I 5p.", "The remaining notes are on the crystal's structure and ground state.", "The gap in r²SCAN+rVV10 is typically 20 to 30% too narrow, by our tests.", "With spin–orbit coupling a gap in r²SCAN+rVV10 is usually too narrow, so it needn't be nearer the real one than the gap without."], "caution": "Some of these results are doubtful; see the notes after them.", "structure": {"origin_choice": 2, "cell": {"a": 4.002, "c": 8.773}, "sites": [["Ca", "2c", 0.25, 0.25, 0.1382], ["H", "2a", 0.75, 0.25, 0], ["I", "2c", 0.25, 0.25, 0.6826]], "relaxed_in": "r²SCAN+rVV10", "starting_structure": "a measured one from the Crystallography Open Database"}, "values": {"filled_shells": {"H 1s": {"electrons_per_atom": 1.7, "centre_eV": -1.93, "lower_mark_eV": -3.6, "upper_mark_eV": -0.8}, "I 5p": {"electrons_per_atom": 5.7, "centre_eV": -1.58, "lower_mark_eV": -3.0, "upper_mark_eV": -0.6}}, "shares_within_0.3_eV_of_the_valence_band_top_percent": {"I 5p": 78, "H 1s": 17, "Ca 3d": 3, "the rest": 1}, "shares_within_0.3_eV_of_the_conduction_band_bottom_percent": {"Ca 3d": 51, "I 5p": 6, "H 1s": 1, "the rest": 43}, "shares_of_the_highest_filled_state_percent": {"I 5p": 78, "H 1s": 20, "Ca 3d": 1, "the rest": 1}, "shares_of_the_lowest_empty_state_percent": {"Ca 3d": 46, "I 5p": 5, "the rest": 49}}, "ground_state": {"method": "r²SCAN+rVV10", "program": "our DFT code", "energy_above_hull_meV_per_atom": 0, "magnetic_order": "none"}, "notes_on_the_results": {"notes": ["The rest of the states lies in shells that aren't named, such as most elements' outer s, or in no orbital, as between the atoms. At the conduction-band bottom it is so large that the named shells are a poor description. Most metals' empty p shells aren't projected on, so their neighbours' counts and shares take in part of that weight.", "The remaining notes are on the crystal's structure and ground state.", "Its volume ends 5% smaller than in the measured structure from which it began. The calculation leaves out thermal and zero-point expansion."]}, "run_times": {"this_property": ["Our DFT code, r²SCAN+rVV10 single point with density of states, 2 runs (6 atoms, 108 k-points, 1,372-point k-mesh for the density of states): 6 to 7 s each on 16 vCPUs (AMD EPYC).", "Of these, the runs added for the analysis of the shells (methods run: r²SCAN+rVV10) used 96 vCPU-seconds.", "Of these, the runs added for the analysis of the band edges (methods run: r²SCAN+rVV10) used 1.9 vCPU-minutes.", "A calculation may also rest on runs that weren't added for it."]}}